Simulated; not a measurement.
{"material": "amorphous Si₈₁Zr₁₂B₇ oxynitride with 6% N", "family": "silicate glasses and oxynitrides", "design": {"base": "Si", "second": "Zr", "second_percent": 12, "third": "B", "third_percent": 7, "fourth": null, "fourth_percent": 0, "nitrogen": 6}, "nominal_atomic_percent": {"B": 2.41, "N": 3.94, "O": 61.67, "Si": 27.86, "Zr": 4.13}, "method": "One cell of this glass, which learned potentials quenched from the melt and DFT then relaxed. One cell's values scatter about the glass's. Springs kept the hot anions from pairing. So fast a quench leaves more disorder than a real glass has, and the composition may really crystallise or unmix. VASP then calculated the cells in r²SCAN+rVV10 at one k-point, without spin. A cell counts as relaxed if no force is over 0.15 eV/Å. A learned potential proposes how the ions follow a strain or a field, and directions in which it slides are pinned. That can leave one cell's modulus a fifth too high. The moduli are Voigt's averages, an upper bound. Neighbours are counted within 1.32 times the cation's usual distance to its three nearest anions, and their means are over the cations. The mean bond length averages each kind of bond's median. The formation energy is from the elements' crystals and molecules, whose runs had their own cutoff and k-meshes, with no correction. The electrons' responses are plain r²SCAN's. The spectrum is of independent electrons on a finer mesh, with the empty bands raised by HSE06's shift. Tauc's line is fitted where α is 30,000 to 200,000 per cm, and no gap is given where it ends well below the cells' lowest transitions. The index is at 633 nm, from ε∞ in a finite field, with that spectrum's dispersion.", "check_against_measurements": {"summary": "Against measurements on dense films and bulk glasses of oxides and oxynitrides, this method's mean error, and its root-mean-square error in a change, were: density 1% low and 5% (45 cases); Young's modulus 18% low and 21% (29 cases); index 1% high and 3% (34 cases); dielectric constant κ 3% low and 37% (76 cases); Tauc gap 13% low and 23% (31 cases, and 1 with no value). Over amorphous materials of all sorts, they were 1% high and 2% for 50 bond lengths, and 1% high and 13% for 53 coordination numbers. No formation energy or thermal conductivity was compared.", "properties": {"density": {"bar": "met", "least_change_taken_as_resolved": "12%"}, "Young's modulus": {"bar": "missed, with an error in a change of 21% (23% among films), against a bar of 11% and 64% for predicting no change", "least_change_taken_as_resolved": "26%"}, "refractive index": {"bar": "missed, with an error in a change of 4.1% among films, against a bar of 3.5% and 19% for predicting no change", "least_change_taken_as_resolved": "7%"}, "dielectric constant κ": {"bar": "missed, with an error in a change of 37% (45% among films), against a bar of 15% and 90% for predicting no change", "least_change_taken_as_resolved": "57%"}, "Tauc gap": {"bar": "missed, with an error in a change of 23%, against a bar of 9% and 39% for predicting no change", "least_change_taken_as_resolved": "26%"}, "mean bond length": {"bar": "missed, with an error in a change of 2.7% among films, against a bar of 2% and 22% for predicting no change", "least_change_taken_as_resolved": "4%"}, "mean coordination number": {"bar": "missed, with an error in a change of 13% (15% among films), against a bar of 10% and 69% for predicting no change", "least_change_taken_as_resolved": "17%"}}}, "atoms_in_the_cell": {"B": 2, "N": 4, "O": 59, "Si": 27, "Zr": 4}, "density_g_per_cm3": 2.601, "youngs_modulus_gpa": 71.501, "mean_coordination": 4.061, "mean_bond_length_angstrom": 1.683, "formation_energy_ev_per_atom": -2.866, "static_dielectric_constant": 4.687, "refractive_index": 1.566, "tauc_gap_ev": 6.029, "bulk_modulus_gpa": 42.117, "shear_modulus_gpa": 29.375, "electronic_dielectric_constant": 2.417, "hse06_gap_between_levels_at_gamma_ev": 6.023, "failures": [], "structure_from_the_learned_potential": {"cubic_cell_side_angstrom": 11.116, "positions_angstrom": {"B": [[2.3, 1.213, 0.265], [0.03, 0.588, 10.292]], "N": [[4.44, 10.54, 6.394], [0.92, 0.778, 0.349], [3.65, 1.27, 4.35], [7.998, 2.11, 3.561]], "O": [[7.758, 3.439, 9.956], [1.401, 1.3, 3.017], [10.578, 7.898, 2.803], [2.687, 1.989, 10.323], [9.787, 5.758, 6.148], [1.404, 4.219, 10.964], [6.698, 0.262, 4.938], [2.615, 6.724, 1.466], [3.311, 3.195, 2.544], [3.972, 4.189, 10.01], [10.994, 10.388, 2.299], [10.913, 6.002, 8.37], [9.126, 5.916, 3.651], [7.915, 1.698, 7.107], [7.004, 9.47, 6.852], [5.511, 10.405, 2.422], [3.884, 5.32, 7.656], [7.76, 6.034, 10.817], [9.648, 3.722, 7.819], [10.329, 1.568, 9.864], [2.495, 8.805, 10.804], [10.234, 1.846, 2.253], [5.8, 8.988, 4.581], [3.151, 6.421, 4.103], [3.206, 0.964, 1.302], [10.038, 8.727, 7.788], [4.75, 5.377, 2.321], [10.568, 9.717, 4.825], [10.803, 5.457, 1.627], [8.227, 5.994, 8.255], [1.635, 8.486, 8.35], [0.65, 5.805, 3.915], [5.21, 2.253, 6.436], [7.737, 4.284, 5.423], [1.939, 3.755, 8.401], [8.275, 3.9, 1.339], [5.762, 6.141, 9.226], [2.889, 3.405, 5.949], [8.616, 9.7, 3.036], [0.751, 6.742, 10.808], [1.699, 5.606, 6.335], [3.095, 10.749, 8.9], [3.245, 6.58, 9.951], [9.965, 4.684, 10.519], [4.228, 8.712, 8.549], [4.614, 7.95, 2.484], [10.607, 0.058, 7.121], [5.085, 3.587, 4.35], [7.537, 1.158, 1.245], [7.304, 8.294, 9.25], [5.916, 10.665, 8.789], [10.076, 3.651, 4.402], [5.92, 3.048, 1.963], [10.394, 1.149, 4.8], [8.551, 10.626, 8.767], [1.266, 7.856, 5.455], [1.653, 11.008, 5.652], [11.078, 10.477, 9.646], [3.379, 9.794, 3.976]], "Si": [[2.957, 1.618, 2.787], [10.109, 10.219, 8.346], [0.011, 11.048, 5.581], [2.273, 7.21, 11.077], [6.018, 10.109, 5.731], [3.209, 10.906, 5.168], [2.783, 9.146, 9.237], [7.493, 2.619, 1.944], [1.739, 6.445, 4.891], [4.792, 9.289, 3.327], [9.61, 5.317, 7.738], [4.278, 5.582, 9.216], [9.127, 4.892, 4.913], [4.47, 10.294, 8.102], [2.604, 4.486, 7.114], [9.725, 2.213, 3.767], [8.403, 4.535, 10.962], [10.553, 6.294, 2.966], [4.785, 3.84, 2.753], [3.753, 6.609, 2.607], [7.212, 9.713, 8.456], [0.183, 5.269, 0.104], [10.184, 9.387, 3.271], [7.275, 6.66, 9.378], [0.309, 0.774, 1.936], [2.475, 3.532, 9.942], [4.138, 2.619, 5.311]], "Zr": [[7.02, 2.398, 5.574], [8.807, 2.257, 8.768], [7.291, 0.001, 2.881], [0.402, 7.518, 7.259]]}}, "structure_relaxed_by_dft": {"cubic_cell_side_angstrom": 11.105, "positions_angstrom": {"B": [[2.306, 1.202, 0.267], [0.036, 0.589, 10.293]], "N": [[4.442, 10.54, 6.389], [0.928, 0.766, 0.357], [3.663, 1.268, 4.343], [7.995, 2.118, 3.555]], "O": [[7.729, 3.45, 9.933], [1.411, 1.283, 3.021], [10.579, 7.887, 2.802], [2.679, 1.978, 10.308], [9.788, 5.759, 6.15], [1.402, 4.207, 10.95], [6.697, 0.276, 4.929], [2.609, 6.716, 1.462], [3.301, 3.196, 2.537], [3.971, 4.176, 9.995], [10.975, 10.38, 2.312], [10.921, 6.0, 8.368], [9.118, 5.908, 3.648], [7.914, 1.689, 7.107], [7.013, 9.486, 6.846], [5.489, 10.418, 2.425], [3.879, 5.307, 7.641], [7.754, 6.043, 10.816], [9.645, 3.711, 7.81], [10.32, 1.572, 9.87], [2.485, 8.799, 10.79], [10.24, 1.86, 2.25], [5.792, 8.987, 4.579], [3.16, 6.394, 4.092], [3.218, 0.957, 1.302], [10.003, 8.714, 7.783], [4.758, 5.368, 2.298], [10.568, 9.696, 4.837], [10.791, 5.44, 1.622], [8.227, 5.985, 8.256], [1.608, 8.491, 8.328], [0.65, 5.797, 3.913], [5.2, 2.267, 6.445], [7.732, 4.284, 5.432], [1.932, 3.743, 8.386], [8.267, 3.902, 1.335], [5.759, 6.127, 9.215], [2.879, 3.408, 5.926], [8.601, 9.677, 3.062], [0.741, 6.734, 10.791], [1.689, 5.602, 6.322], [3.073, 10.75, 8.883], [3.236, 6.568, 9.936], [9.948, 4.68, 10.498], [4.207, 8.706, 8.536], [4.61, 7.947, 2.479], [10.595, 0.058, 7.121], [5.082, 3.587, 4.338], [7.564, 1.152, 1.238], [7.294, 8.292, 9.244], [5.901, 10.656, 8.789], [10.075, 3.647, 4.413], [5.913, 3.019, 1.959], [10.375, 1.142, 4.794], [8.545, 10.625, 8.782], [1.293, 7.859, 5.441], [1.653, 11.012, 5.655], [11.071, 10.468, 9.637], [3.364, 9.78, 3.977]], "Si": [[2.964, 1.612, 2.784], [10.097, 10.206, 8.344], [0.012, 11.041, 5.582], [2.264, 7.204, 11.061], [6.018, 10.112, 5.726], [3.206, 10.899, 5.166], [2.757, 9.145, 9.22], [7.493, 2.616, 1.942], [1.749, 6.439, 4.88], [4.781, 9.286, 3.324], [9.615, 5.308, 7.744], [4.274, 5.572, 9.202], [9.122, 4.891, 4.916], [4.456, 10.291, 8.096], [2.591, 4.48, 7.1], [9.719, 2.214, 3.763], [8.385, 4.537, 10.948], [10.545, 6.281, 2.958], [4.781, 3.831, 2.738], [3.757, 6.598, 2.593], [7.204, 9.715, 8.454], [0.181, 5.257, 0.096], [10.175, 9.37, 3.281], [7.269, 6.659, 9.372], [0.314, 0.771, 1.94], [2.471, 3.519, 9.927], [4.135, 2.619, 5.305]], "Zr": [[7.009, 2.403, 5.583], [8.798, 2.251, 8.773], [7.285, 11.101, 2.873], [0.38, 7.514, 7.225]]}}, "run_times": ["melt and quench on the learned potential PET-MAD-S 1.6 (with VASP's single points, to correct its pressure), 6 runs (96 to 99 atoms): 7,185 to 7,681 s each on 4 vCPUs (AMD EPYC).", "r²SCAN+rVV10 relaxation in VASP, 6 runs (96 to 99 atoms): 274 to 781 s each on 16 vCPUs (AMD EPYC).", "r²SCAN response to a field in VASP, 4 runs (96 to 99 atoms): 1,645 to 2,096 s each on 16 vCPUs (AMD EPYC).", "r²SCAN+rVV10 force constants in VASP, 4 runs (96 to 99 atoms): 411 to 1,701 s each on 16 vCPUs (AMD EPYC, Intel Xeon).", "r²SCAN+rVV10 elastic constants in VASP, 5 runs (96 to 99 atoms): 1,044 to 2,715 s each on 16 vCPUs (AMD EPYC).", "HSE06 levels in VASP, 4 runs (96 to 99 atoms): 157 to 325 s each on 16 vCPUs (AMD EPYC).", "r²SCAN optical spectrum in VASP, 4 runs (96 to 99 atoms): 441 to 871 s each on 16 vCPUs (AMD EPYC, Intel Xeon).", "r²SCAN response to a field in VASP (again, by damped steps, as the Born charges had missed their sum rule) (99 atoms): 2,972 s on 16 vCPUs (AMD EPYC).", "r²SCAN+rVV10 elastic constants in VASP, with no result: 1,237 s on 16 vCPUs (AMD EPYC)."]}